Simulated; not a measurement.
{"formula": "Ti3CoAu", "space_group": "Cmcm", "property": "orbital make-up of the electronic states", "method": {"name": "r²SCAN, with Löwdin's projections of the states", "program": "our DFT code", "known_error": "In our tests on 61 crystals, our DFT code and VASP agreed within 0.05 eV on a centre and 1 point on a share nine times in ten, but another choice of orbitals often changes a share by 10 to 60% of itself, and typically moves a centre by 0.1 eV, or by 0.3 for an early metal's d and 0.7 for a metal's p."}, "notes": ["Our DFT code projects the states on free atoms' orbitals, made orthogonal by Löwdin's method, and our own script averages over energy, so counts and shares are approximate.", "A shell's centre is the mean energy of the middle 80% of its filled states, over all its element's atoms, and its marks are the means around their 10% and 90% points. Its count includes its share of the bonds, so a formally empty shell has one too.", "Energies are from the Fermi level, and states are counted down to −12 eV, or −17 for Ti 3d. A shell may have gaps between its marks, so its centre is a mean and needn't be a level. Weight in a distant band can pull a mark far out, and the centre too.", "Densities of states are of both spins, and are converged to about 5%, except beside narrow peaks and in dips. Those at the Fermi level are averaged over about 0.1 eV, so beside a steep edge they take in its tail.", "The rest of the states lies in shells that aren't named, such as most elements' outer s, or in no orbital, as between the atoms. Most metals' empty p shells aren't projected on, so their neighbours' counts and shares take in part of that weight.", "These states are calculated without spin–orbit coupling, which would split Au 5d.", "The remaining notes are on the crystal's structure and ground state.", "r²SCAN puts the magnetic metals Cr, Fe and Co too low in energy beside many of their compounds, so one that has been made can seem unstable, most of all where that element is among its competing phases.", "r²SCAN can give a metal moments that are too large, or that the real one lacks, and can choose the wrong order."], "values": {"filled_shells": {"Ti 3d": {"electrons_per_atom": 2.9, "centre_eV": -1.77, "lower_mark_eV": -4.6, "upper_mark_eV": -0.3}, "Co 3d": {"electrons_per_atom": 7.8, "centre_eV": -2.78, "lower_mark_eV": -4.0, "upper_mark_eV": -1.5}, "Au 5d": {"electrons_per_atom": 9.5, "centre_eV": -5.32, "lower_mark_eV": -6.2, "upper_mark_eV": -4.0}}, "states_at_the_fermi_level_per_eV_per_atom": 0.7, "mean_states_per_eV_per_atom_in_ranges_from_the_fermi_level": {"−1.5 to 0 eV": 0.88, "−0.3 to 0 eV": 0.79, "0 to 0.3 eV": 0.76, "0 to 1.5 eV": 1.24}, "shares_at_the_fermi_level_percent": {"Ti 3d": 72, "Co 3d": 9, "Au 5d": 4, "the rest": 16}, "states_at_the_fermi_level_per_eV_per_atom_of_its_element": {"Ti 3d": 0.84, "Co 3d": 0.31, "Au 5d": 0.12}}, "structure": {"cell": {"a": 4.157, "b": 18.216, "c": 4.1}, "sites": [["Ti", "4c", 0, 0.0513, 0.25], ["Ti", "4c", 0, 0.6661, 0.25], ["Ti", "4c", 0, 0.8352, 0.25], ["Co", "4c", 0, 0.2444, 0.25], ["Au", "4c", 0, 0.4433, 0.25]], "relaxed_in": "r²SCAN", "starting_structure": "a calculated one from the Alexandria database"}, "ground_state": {"method": "r²SCAN", "program": "our DFT code", "energy_above_hull_meV_per_atom": 92, "magnetic_order": "ferrimagnetic"}, "notes_on_the_results": {"notes": ["Within 1.5 eV of the Fermi level the density of states, per eV and atom and averaged over about 0.1 eV, is highest (1.57) at +1.40 eV. Within 1.5 eV of the Fermi level it is lowest (0.69) at +0.05 eV."]}, "run_times": {"this_property": ["Our DFT code, r²SCAN single point with density of states (10 atoms, 9×9×9 k-mesh, 16×16×16 k-mesh for the density of states, spin-polarised): 2.5 min on 16 vCPUs (Intel Xeon)."]}}